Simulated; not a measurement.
{"formula": "Ni3Se4O10Cl2", "space_group": "C2/m", "property": "magnetic ground state among collinear orders", "method": {"name": "r²SCAN+U (U = 2.4 eV on Ni)", "program": "dft", "known_error": "On oxides and halides with a U in our tests, it told rightly whether a magnet has a net moment or is an antiferromagnet in 158 of 184, missed measured ordered moments by 0.3 μB on average, and gave an order to 10 of 11 that really have none. Its competing phases and elements may have used one too. Put on one zero, their energies agreed within 0.13 meV per atom in nine of ten, but about one magnetic run in fifty ended in another state."}, "notes": ["The moments are spins alone, and a site's is that within a sphere whose radius is about 0.4 of its atom's shortest bond.", "A label such as Ni1 counts that element's sites, in the structure's order.", "In our tests on oxides of divalent Mn or Ni, the gap in r²SCAN with a U was mostly too narrow, by up to 1.8 eV."], "caution": "Some of these results are doubtful; see the notes after them.", "values": {"magnetic_order": "ferrimagnetic", "kind_of_order_is_decided_in_this_method": true, "net_moment_μB_per_formula_unit": 2.0, "magnetisation_T": 0.084, "site_moments_μB": {"Ni1": -1.7, "Ni2": 1.69}, "list_of_orders": [{"order": "the ground state's order (spins opposed in all of the Ni1–Ni2 pairs at 3.38 Å and none of the Ni2–Ni2 pairs at 4.98 Å)", "energy_meV_per_magnetic_atom": -2.4}, {"order": "spins opposed in half of the Ni1–Ni2 pairs at 3.38 Å and none of the Ni2–Ni2 pairs at 4.98 Å", "energy_meV_per_magnetic_atom": -1.4}, {"order": "spins opposed in none of the Ni1–Ni2 pairs at 3.38 Å and all of the Ni2–Ni2 pairs at 4.98 Å", "energy_meV_per_magnetic_atom": -1.3}, {"order": "parallel spins", "energy_meV_per_magnetic_atom": 0}]}, "structure": {"cell": {"a": 7.263, "b": 13.847, "c": 5.771, "beta": 106.79}, "sites": [["Ni", "2a", 0, 0, 0], ["Ni", "4h", 0, 0.1272, 0.5], ["Se", "8j", 0.1517, 0.338, 0.7769], ["Cl", "4i", 0.2031, 0, 0.7438], ["O", "4h", 0, 0.3879, 0.5], ["O", "8j", 0.1405, 0.1095, 0.2345], ["O", "8j", 0.1854, 0.2236, 0.7109]], "relaxed_in": "r²SCAN+U (U = 2.4 eV on Ni)", "starting_structure": "a calculated one from the Materials Project"}, "ground_state": {"method": "r²SCAN+U", "program": "dft", "energy_above_hull_meV_per_atom": 0}, "notes_on_the_results": {"notes": ["By their coarse meshes of k-points, the list's energies can be several meV off.", "Spins are opposed in all of the Ni1–Ni2 pairs at 3.38 Å and in none of the Ni2–Ni2 pairs at 3.52 Å.", "This is the lowest state found from 15 collinear starts. The list's distances and energies, per Ni, are from rougher runs with fewer k-points, on the structure relaxed from parallel spins. With the full k-points, and relaxed only where that promised a gain, this state lies 2.4 meV per Ni below parallel spins. Relaxing this order promised next to no gain, so its structure is the one to which the parallel start relaxed. The list leaves out further states, from −1.1 up."]}}